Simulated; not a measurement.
{"formula": "TaV2Pt", "space_group": "Ama2", "property": "plasma frequency and Fermi velocity", "method": {"name": "r²SCAN", "program": "The DFT code and BoltzTraP2 26.3.1", "known_error": "In our tests on 28 metals, its plasma frequencies missed the measured ones by 13% in the median and were mostly too high, most of all in the magnets Fe and FeSn, at 1.7 and 2.6 times the measured."}, "notes": ["BoltzTraP2 interpolated the bands from 1190 irreducible k-points. The sums over the Fermi surface are at 300 K, without spin–orbit coupling. The plasma frequency is Drude's, unscreened. All electrons are taken to have one mean free path λ, which isn't calculated. Correlations that make electrons heavier are left out.", "These are the figures of the magnetic order that is given, and can change much with that order.", "The remaining notes are on the crystal's structure and ground state.", "r²SCAN can give a metal moments that are too large, or that the real one lacks, and can choose the wrong order."], "values": {"plasma_frequency_eV": 2.66, "rms_fermi_velocity_1e5_m_per_s": 2.14, "resistivity_times_mean_free_path_1e-16_ohm_m2": 16.3, "lowest_plasma_frequency_eV": 2.15, "highest_plasma_frequency_eV": 2.9, "resistivity_times_mean_free_path_along_best_axis_1e-16_ohm_m2": 14.0, "resistivity_times_mean_free_path_along_worst_axis_1e-16_ohm_m2": 22.4}, "structure": {"cell": {"a": 4.92, "b": 7.016, "c": 6.987}, "sites": [["Ta", "4b", 0.25, 0.1288, 0], ["V", "4a", 0, 0, 0.3823], ["V", "4b", 0.25, 0.3808, 0.2499], ["Pt", "4b", 0.25, 0.2491, 0.6264]], "relaxed_in": "r²SCAN", "starting_structure": "a calculated one from the Open Quantum Materials Database"}, "ground_state": {"method": "r²SCAN", "program": "dft", "energy_above_hull_meV_per_atom": 7, "magnetic_order": "antiferromagnetic"}, "notes_on_the_results": {"notes": ["The plasma frequency is 2.90 eV along b, 2.86 along c and 2.15 along a, with a root mean square of 2.66. On their own k-mesh, these sums have 0.89 states per eV and atom at the Fermi level.", "The resistivity times λ is 14.0 × 10⁻¹⁶ Ω m² along b, 14.8 along c and 22.4 along a, with a harmonic mean of 16.3."]}, "run_times": {"this_property": ["r²SCAN single point with band energies, 6 runs (8 atoms, 700 k-points, spin-polarised): from 41 s (bands at 171 k-points) to 57 s (bands at 320 k-points) on 16 vCPUs (AMD EPYC), summing to 5.0 min.", "BoltzTraP2, band interpolation and Boltzmann transport, 3 runs (8 atoms, 12 bands): from 3 s (171 irreducible k-points) to 6 s (1,190 irreducible k-points) on 4 vCPUs (AMD EPYC), summing to 13 s.", "Together these used 82 vCPU-minutes."]}}